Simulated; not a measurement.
{"material": "amorphous SiO₂/largely crystalline HfO₂ with an oxide layer of 50% Dy and 50% La, at 3.6×10¹⁴ cations/cm²", "family": "thinner and thicker dipole layers between amorphous silica and largely crystalline hafnia", "design": {"dopant": "La", "codopant": "Dy", "share": 50, "cations": 4}, "added_cations_1e14_per_cm2": {"Dy": 1.81, "La": 1.81}, "method": "Learned potentials made this structure. NEP89 quenched the two films, and PET-MAD relaxed them, and then, with every mass set to 25 u, melted the middle of the stack at 5000 K, held it at 3200 K for 4.5 ps, cooled it to 1400 K in 9 ps and then to 100 K, and relaxed it. r²SCAN in our DFT code at 500 eV (PAW, Γ point, dipole correction) then relaxed it for up to 12 steps, towards 0.12 eV/Å. Atoms tagged 0 stayed where the potentials put them, and those tagged 2 moved as one body. The undoped stacks' and crystalline oxides' values were calculated beforehand in our DFT code, with the same PAW files. A threshold shift is the vacuum step of a blank, which is the same stack with a layer of HfO₂, less this stack's. The learned potential is poor for open 4f shells, so it melted Y in place of Dy, and only the DFT relaxation tells the two apart. There Dy is trivalent, with its 4f electrons held in the core, so their levels are left out of the gap. The blank's layer has as many cations as this one. What HSE06 adds to the blank is taken from a blank with eight. No cell was tested for whether bonds still join the silica to the hafnia.", "check_against_measurements": "At this dose the method failed its check. With La, Al and Y, mean shifts from the blank were 0.165 V off, where predicting no shift gives 0.166, though the three came out in the measured order. From the stack with no layer, which wasn't the check's zero, they were 0.05 V off. The measured values were interpolated or scaled from other doses, and the other elements and quantities are unchecked at this one. Measured with Dy alone, in other stacks: about −0.25 V from a 1 nm cap, of which an unknown share reached the interface (Van Elshocht et al., Journal of Vacuum Science and Technology B 27, 209, 2009). Measured with La alone, in other stacks: −55 mV for each 10¹⁴/cm² (Suarez-Segovia et al., IEEE Electron Device Letters), and −0.35 V from a cap of unknown dose (Sato et al., VLSI Symposium 2008).", "limits": "There is no silicon channel, gate metal or fixed charge, and the layer was put at the interface by hand. The potentials have no explicit long-range electrostatics. PET-MAD's energies favour large dipoles more than r²SCAN's do, so it probably exaggerates differences between layers. The slab's free faces can set its gap. The melt's height is fixed by an assumed volume for each oxide, which the added thickness mostly repeats.", "note": "This is one small glass. Its step scatters from glass to glass by 0.6 to 1.2 V, depending on the layer, so only the mean of many is a prediction. A state's shares are as our DFT code divides it among the atoms, and another division would give other shares.", "caution": "Some of these results are doubtful; see the notes after them.", "zero_of_the_shifts": "The blank only adds HfO₂ to HfO₂, which should shift nothing, yet its vacuum step lies 0.21 ± 0.05 V from that of the stack with no layer, for an unknown cause. So the zero of these shifts is unsure by about that much, and those from the blank were mostly more negative than the measured ones.", "threshold_shift_of_all_cells_V": {"mean": -0.312, "standard_error": 0.072, "cells": 128, "mean_from_the_stack_with_no_layer": -0.099}, "r2SCAN": {"vacuum_step_hafnia_less_silica_eV": -0.426, "slab_gap_eV": 4.164, "highest_filled_state_shares": {"O": 0.95, "Si": 0.0, "Hf": 0.04, "La": 0.0, "Dy": 0.0}, "lowest_empty_state_shares": {"O": 0.48, "Si": 0.0, "Hf": 0.51, "La": 0.01, "Dy": 0.0}, "threshold_shift_V": -0.497, "largest_force_left_eV_per_angstrom": 0.162, "dopants": {"Dy": {"effective_coordination_number": 5.86, "oxygen_bond_angstrom": 2.291, "share_of_its_oxygens_on_Si": 0.31, "share_of_its_oxygens_on_Hf": 0.85}, "La": {"effective_coordination_number": 5.06, "oxygen_bond_angstrom": 2.394, "share_of_its_oxygens_on_Si": 0.45, "share_of_its_oxygens_on_Hf": 0.73}}, "Si_O_Si_bridges": 44, "oxygens_on_one_Si": 9, "O_O_bonds": 0}, "structure_from_the_learned_potentials": {"cell_angstrom": [10.5, 10.5, 28.0], "elements": "O O Si Si Si O O O Si O O Si O O Si O Si O Si Si O O O O O Si O Si O O O O Si O Si Si O O Si O O O O Si O O O O O O Si O O Si O O O O O O Si O Si O Si Si O O O Si Si O O O O O O O Hf O O Hf O Hf O Hf Hf O Hf O Hf Hf O O Hf O O O Hf O O O O O O Hf O O Hf O O Hf O O Hf O Hf O Hf O Hf Hf Hf O Hf O Hf O O O Hf O O O O O O O O O Hf O O Hf O O La O Dy O O La O Dy", "tags": "1110001110011001101110100001111000000010001001111010111100111110101110002211112111212211122112112221222112211121111121111221221112121211221111121111111111", "positions_angstrom": [[4.702, 9.016, 10.755], [9.289, 0.369, 10.762], [0.821, 5.775, 11.203], [5.177, 0.056, 6.908], [10.236, 8.836, 7.294], [8.065, 0.122, 8.607], [2.485, 2.621, 13.194], [1.353, 10.232, 10.457], [7.924, 0.847, 10.048], [1.141, 4.42, 7.687], [4.697, 5.555, 5.727], [1.369, 2.743, 12.025], [9.228, 1.802, 14.781], [2.021, 5.082, 5.323], [1.091, 3.98, 6.121], [1.568, 6.923, 12.034], [4.607, 8.871, 12.373], [6.965, 6.523, 6.871], [10.311, 9.685, 10.371], [4.896, 4.71, 9.631], [1.153, 6.118, 9.645], [5.476, 10.496, 8.471], [8.232, 6.893, 9.307], [4.266, 1.364, 6.509], [8.49, 2.088, 6.878], [3.159, 6.142, 5.853], [2.283, 10.496, 5.537], [5.119, 10.407, 10.032], [1.161, 4.355, 11.895], [1.698, 2.278, 10.493], [5.298, 5.92, 10.689], [9.384, 10.019, 6.498], [2.674, 8.983, 6.051], [4.204, 9.258, 6.628], [2.622, 1.268, 6.521], [8.585, 3.684, 6.534], [8.774, 4.814, 7.715], [2.877, 6.382, 7.44], [2.238, 0.943, 9.749], [6.706, 0.15, 6.302], [2.934, 7.616, 5.169], [1.292, 8.655, 6.883], [0.745, 8.126, 14.225], [8.154, 0.487, 7.029], [1.854, 2.555, 5.943], [9.746, 8.372, 11.173], [3.281, 4.73, 9.358], [5.233, 10.164, 13.145], [5.367, 3.344, 10.399], [9.471, 7.399, 7.101], [6.783, 3.182, 11.265], [7.084, 4.106, 5.944], [7.595, 7.164, 11.949], [10.114, 0.869, 13.776], [7.813, 2.444, 10.185], [6.137, 5.472, 13.593], [10.009, 3.853, 5.688], [5.543, 4.683, 8.091], [2.998, 8.961, 12.881], [7.508, 3.353, 16.418], [8.787, 7.07, 10.82], [7.29, 4.69, 11.509], [2.054, 7.682, 13.364], [2.164, 1.002, 8.081], [6.337, 5.976, 12.042], [2.068, 5.464, 8.504], [0.1, 1.868, 12.569], [3.782, 0.813, 10.235], [0.951, 0.243, 14.476], [8.352, 6.4, 7.733], [6.032, 5.204, 6.617], [10.206, 9.215, 8.874], [9.331, 3.364, 21.186], [1.825, 10.225, 20.567], [4.151, 4.82, 15.343], [10.103, 3.355, 17.104], [5.191, 7.449, 12.792], [2.264, 3.267, 16.909], [3.267, 8.625, 21.016], [0.779, 5.659, 17.102], [7.346, 4.728, 19.021], [7.582, 8.963, 16.938], [9.909, 8.709, 22.831], [5.893, 3.735, 19.992], [1.856, 1.63, 22.492], [3.036, 1.589, 20.829], [5.05, 6.666, 14.809], [2.464, 5.224, 18.992], [8.907, 7.714, 14.225], [4.085, 3.407, 20.982], [8.642, 1.446, 20.982], [0.402, 0.204, 18.975], [3.104, 8.15, 19.05], [6.766, 4.781, 21.727], [5.971, 10.25, 19.848], [7.42, 0.376, 16.197], [9.722, 7.059, 20.945], [7.168, 7.772, 22.757], [5.893, 6.645, 21.806], [2.139, 7.921, 16.75], [9.836, 10.2, 20.691], [1.46, 3.581, 20.693], [1.936, 8.677, 22.646], [7.634, 9.762, 18.842], [4.986, 5.684, 19.967], [0.582, 6.951, 22.406], [1.679, 6.841, 20.707], [2.681, 0.07, 16.521], [6.313, 6.617, 18.6], [4.488, 0.294, 18.482], [1.848, 5.056, 22.715], [3.49, 1.784, 17.41], [1.993, 1.712, 18.994], [6.551, 0.268, 10.728], [8.868, 1.82, 16.773], [8.088, 7.157, 17.778], [8.675, 5.269, 20.947], [7.11, 7.983, 15.042], [0.979, 3.878, 18.545], [6.684, 2.312, 12.622], [1.382, 6.996, 18.521], [2.979, 5.202, 21.007], [0.467, 3.413, 22.387], [4.634, 2.014, 15.732], [8.338, 8.568, 21.352], [9.851, 1.448, 22.674], [3.836, 8.999, 17.263], [10.036, 5.15, 19.257], [9.308, 6.009, 14.929], [7.335, 10.362, 21.35], [5.575, 3.808, 16.356], [9.872, 5.239, 22.727], [9.42, 1.614, 19.087], [5.352, 8.417, 20.569], [7.39, 6.959, 20.371], [5.714, 8.398, 17.819], [3.897, 6.792, 22.067], [4.263, 0.049, 21.254], [4.918, 3.194, 18.169], [5.949, 5.808, 16.742], [0.794, 9.322, 16.065], [6.7, 1.921, 20.21], [4.467, 8.532, 15.484], [0.643, 10.298, 22.28], [10.466, 0.478, 17.011], [2.96, 6.65, 14.207], [3.311, 0.725, 14.129], [9.034, 10.171, 13.435], [7.122, 0.683, 13.915], [9.4, 8.709, 15.933], [9.724, 5.853, 11.301], [1.871, 4.743, 15.167], [0.381, 8.812, 18.336], [8.913, 5.244, 17.011]]}, "structure_after_r2SCAN": {"cell_angstrom": [10.5, 10.5, 28.0], "elements": "O O Si Si Si O O O Si O O Si O O Si O Si O Si Si O O O O O Si O Si O O O O Si O Si Si O O Si O O O O Si O O O O O O Si O O Si O O O O O O Si O Si O Si Si O O O Si Si O O O O O O O Hf O O Hf O Hf O Hf Hf O Hf O Hf Hf O O Hf O O O Hf O O O O O O Hf O O Hf O O Hf O O Hf O Hf O Hf O Hf Hf Hf O Hf O Hf O O O Hf O O O O O O O O O Hf O O Hf O O La O Dy O O La O Dy", "tags": "1110001110011001101110100001111000000010001001111010111100111110101110002211112111212211122112112221222112211121111121111221221112121211221111121111111111", "positions_angstrom": [[4.775, 8.945, 10.624], [9.333, 0.52, 10.66], [0.722, 5.96, 11.013], [5.177, 0.056, 6.908], [10.236, 8.836, 7.294], [8.065, 0.122, 8.607], [2.469, 2.86, 12.939], [1.317, 10.282, 10.47], [7.909, 0.912, 10.016], [1.141, 4.42, 7.687], [4.697, 5.555, 5.727], [1.358, 2.964, 11.783], [9.173, 2.021, 14.507], [2.021, 5.082, 5.323], [1.091, 3.98, 6.121], [1.415, 7.195, 11.749], [4.623, 8.864, 12.24], [6.965, 6.523, 6.871], [10.263, 9.751, 10.352], [4.87, 4.714, 9.616], [1.072, 6.245, 9.465], [5.476, 10.496, 8.471], [8.122, 6.96, 9.258], [4.266, 1.364, 6.509], [8.49, 2.088, 6.878], [3.159, 6.142, 5.853], [2.283, 10.496, 5.537], [5.138, 10.398, 10.022], [1.175, 4.57, 11.657], [1.727, 2.363, 10.323], [5.273, 5.909, 10.666], [9.384, 10.019, 6.498], [2.674, 8.983, 6.051], [4.204, 9.258, 6.628], [2.622, 1.268, 6.521], [8.585, 3.684, 6.534], [8.774, 4.814, 7.715], [2.877, 6.382, 7.44], [2.237, 0.95, 9.73], [6.706, 0.15, 6.302], [2.934, 7.616, 5.169], [1.292, 8.655, 6.883], [0.697, 8.53, 13.878], [8.154, 0.487, 7.029], [1.854, 2.555, 5.943], [9.534, 8.5, 11.185], [3.247, 4.753, 9.378], [5.254, 10.171, 12.936], [5.295, 3.339, 10.38], [9.471, 7.399, 7.101], [6.691, 3.183, 11.277], [7.084, 4.106, 5.944], [7.474, 7.186, 11.902], [10.118, 1.173, 13.502], [7.738, 2.499, 10.17], [6.003, 5.455, 13.635], [10.009, 3.853, 5.688], [5.543, 4.683, 8.091], [3.019, 9.051, 12.668], [7.573, 3.73, 16.085], [8.639, 7.144, 10.773], [7.211, 4.678, 11.578], [1.942, 7.889, 13.092], [2.164, 1.002, 8.081], [6.255, 5.974, 12.064], [2.068, 5.464, 8.504], [0.019, 2.231, 12.322], [3.766, 0.766, 10.28], [1.008, 0.609, 14.135], [8.352, 6.4, 7.733], [6.032, 5.204, 6.617], [10.206, 9.215, 8.874], [9.333, 3.668, 20.78], [1.828, 10.529, 20.161], [3.88, 4.891, 15.08], [10.186, 3.691, 16.61], [5.11, 7.402, 12.679], [2.227, 3.455, 16.565], [3.27, 8.929, 20.61], [0.783, 5.966, 16.688], [7.335, 5.055, 18.624], [7.696, 9.272, 16.658], [9.912, 9.012, 22.425], [5.892, 4.019, 19.538], [1.858, 1.934, 22.086], [3.039, 1.892, 20.423], [4.666, 6.706, 14.62], [2.462, 5.51, 18.575], [9.008, 8.185, 13.872], [4.087, 3.711, 20.576], [8.645, 1.749, 20.575], [0.432, 0.523, 18.603], [3.159, 8.4, 18.654], [6.769, 5.085, 21.32], [6.008, 10.509, 19.43], [7.415, 0.741, 16.1], [9.724, 7.362, 20.539], [7.171, 8.075, 22.351], [5.895, 6.949, 21.4], [2.16, 8.238, 16.367], [9.838, 10.504, 20.285], [1.463, 3.884, 20.286], [1.939, 8.98, 22.24], [7.787, 9.939, 18.607], [4.965, 5.975, 19.565], [0.585, 7.255, 22.0], [1.682, 7.144, 20.301], [2.785, 0.35, 16.092], [6.257, 6.91, 18.206], [4.484, 0.597, 18.121], [1.851, 5.359, 22.309], [3.574, 2.09, 17.013], [2.031, 2.004, 18.604], [6.57, 0.28, 10.703], [8.887, 2.176, 16.493], [8.005, 7.387, 17.319], [8.678, 5.572, 20.541], [7.281, 8.871, 14.589], [0.99, 4.155, 18.167], [6.513, 2.294, 12.598], [1.412, 7.28, 18.1], [2.982, 5.505, 20.601], [0.47, 3.717, 21.98], [4.715, 2.219, 15.31], [8.341, 8.872, 20.946], [9.854, 1.752, 22.268], [3.867, 9.292, 16.928], [10.028, 5.434, 18.824], [9.26, 6.413, 14.55], [7.338, 10.665, 20.944], [5.628, 4.053, 15.764], [9.874, 5.543, 22.321], [9.461, 1.981, 18.684], [5.355, 8.72, 20.163], [7.38, 7.267, 19.954], [5.779, 8.802, 17.508], [3.9, 7.095, 21.661], [4.266, 0.353, 20.848], [5.006, 3.488, 17.659], [5.712, 6.074, 16.394], [0.859, 9.68, 15.732], [6.721, 2.218, 19.747], [4.489, 8.604, 15.212], [0.646, 10.602, 21.874], [10.513, 0.823, 16.654], [2.676, 6.754, 13.947], [3.416, 0.975, 13.724], [9.133, 10.403, 13.178], [7.129, 0.613, 13.867], [9.512, 8.986, 15.702], [9.636, 5.95, 11.157], [1.588, 4.748, 14.806], [0.475, 9.143, 17.985], [8.943, 5.554, 16.603]]}, "notes_on_the_results": {"known_limit": "Where our DFT code holds a lanthanide's 4f shell in the core, it uses pslibrary's PAW files with an added f projector. That projector was set by agreement with VASP, so a repeat in VASP isn't wholly independent. "}, "run_times": ["melt and quench of 2 cells with the learned potential PET-MAD, 64 runs (154 atoms): 1,974 to 5,751 s each on 4 vCPUs (AMD EPYC, Intel Xeon).", "r²SCAN relaxation in our DFT code, 128 runs (154 atoms): 101 to 719 s each on 16 vCPUs (AMD EPYC, Intel Xeon).", "HSE06 single point in our DFT code, 4 runs (154 atoms): 476 to 935 s each on 16 vCPUs (AMD EPYC, Intel Xeon)."]}